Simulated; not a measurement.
{"formula": "Ba4SrU3O12", "space_group": "C2", "property": "relaxed structure and formation energy", "method": {"name": "r²SCAN+U (U = 1 eV on uranium)", "program": "dft", "known_error": "On oxides and halides of Ce and uranium in our tests, it missed measured formation enthalpies by 0.04 eV per atom on average."}, "notes": ["A learned potential took the relaxation's first steps, and DFT finished it. No distortion of lower symmetry was looked for, except any that an order of spins or orbitals brings, so the crystal may be unstable against one.", "The values with spin–orbit coupling rest on a further run, with no atom moved and the spins started along c. All the others leave it out.", "The hull is built from a list of measured and predicted phases of these elements, in the same method. Most of those were relaxed by a learned potential and then loosely by DFT, which in a few left the potential's cell as it was.", "The energies of the metals with a U, and of O₂, F₂ and Cl₂, each have a shift that is fitted to measured formation enthalpies.", "A label such as Ba1 counts that element's sites, in the structure's order.", "The formation energy is relative to bcc Ba, fcc Sr (ferromagnetic in r²SCAN, unlike the real metal; the moments lower that metal by about 8 meV per Sr atom), uranium's fitted energy and O₂'s fitted energy.", "Our list of phases has no other structure of this formula, so none was compared.", "The moments on uranium are the spins alone, without the orbital moment, which opposes the spin and is usually as large or larger. The real moments on uranium, and their order, may be quite different, or they may vanish.", "Uranium has no stable isotope, so this crystal is radioactive.", "The formation energy isn't corrected for spin–orbit coupling.", "In our tests on UO₂, CeO₂ and CeF₃, the gap in r²SCAN+U was about 1 to 3 eV too narrow (against the measured gaps in Chen and Kaltsoyannis, J. Phys. Chem. C 126, 11426, 2022; Lukens et al., Chemical Science, 2023; and Itoh et al., Journal of Luminescence, 2009).", "With spin–orbit coupling a gap in r²SCAN+U is usually too narrow, so it needn't be nearer the real one than the gap without.", "r²SCAN+U can choose the wrong magnetic order, or give one to a crystal that really has none.", "With a U, an order of the f orbitals can distort a crystal far more than it really does."], "caution": "Some of these results are doubtful; see the notes after them.", "values": {"formation_energy_eV_per_atom": -3.435, "energy_above_hull_meV_per_atom": 0, "band_gap_eV": 0.83, "gap_is_direct": false, "least_direct_gap_eV": 0.87, "density_g_per_cm3": 7.35, "volume_Å3_per_atom": 17.44, "magnetic_order": "ferromagnetic", "kind_of_order_is_decided_in_this_method": false, "net_moment_μB_per_formula_unit": 4.0, "band_gap_with_spin_orbit_eV": 0.58, "dimensions_of_bonding": 3, "is_polar": true, "nearest_neighbours_Å": {"U–O": 2.06, "Sr–O": 2.42, "Ba–O": 2.66}, "neighbours": {"Ba1": "12 O (4 at 2.66 and 8 at 3.42 to 3.45 Å) [distorted BaO₁₂ cuboctahedron]", "Ba2": "8 O at 2.87 to 2.94 Å [BaO₈ cube; 4 more O at 3.64 to 3.67 Å]", "Ba3": "12 O at 2.82 to 3.54 Å", "Sr": "6 O (2 at 2.42, 2 at 2.43 and 2 at 2.48 Å) [SrO₆ octahedron, angles 86 to 95°]", "U1": "6 O (2 at 2.11, 2 at 2.33 and 2 at 2.34 Å) [UO₆ octahedron, uneven bonds, angles 86 to 94°]", "U2": "6 O at 2.06 to 2.26 Å [UO₆ octahedron]", "O1 and O2": "2 U at 2.25 to 2.26 Å (154 to 155° apart) and 3 Ba (1 at 2.66 and 2 at 3.09 to 3.28 Å)", "O3 and O7": "1 U at 2.06 to 2.11 Å, 1 Sr at 2.42 to 2.43 Å and 4 Ba (2 at 2.66 to 2.90 and 2 at 3.45 to 3.64 Å)", "O4": "1 U at 2.07 Å, 1 Sr at 2.48 Å and 4 Ba at 2.83 to 3.42 Å", "O5 and O6": "2 U at 2.18 to 2.34 Å (159 to 160° apart) and 4 Ba (2 at 2.82 to 2.90 and 2 at 3.31 to 3.51 Å)"}, "shortest_distances_of_other_pairs_Å": {"Ba–U": 3.74, "Ba–Sr": 3.75}, "lowest_mixture_of_other_formulas": [{"formula": "Ba3SrU2O9", "space_group": "C2", "share_of_atoms": 0.75, "formation_energy_eV_per_atom": -3.428, "structure_is_by_analogy": true}, {"formula": "BaUO3", "space_group": "Pnma", "share_of_atoms": 0.25, "formation_energy_eV_per_atom": -3.439, "structure_is_from": "the Materials Project"}], "energy_above_that_mixture_meV_per_atom": -4}, "structure": {"cell": {"a": 8.794, "b": 12.624, "c": 7.665, "beta": 124.94}, "sites": [["Ba", "2a", 0, 0, 0], ["Ba", "2a", 0, 0.4988, 0], ["Ba", "4c", 0.2463, 0.2377, 0.4882], ["Sr", "2b", 0, 0.4958, 0.5], ["U", "2b", 0, 0.9995, 0.5], ["U", "4c", 0.249, 0.7501, 0.9998], ["O", "2a", 0, 0.2105, 0], ["O", "2a", 0, 0.7895, 0], ["O", "4c", 0.0896, 0.3618, 0.7701], ["O", "4c", 0.0935, 0.638, 0.7662], ["O", "4c", 0.1717, 0.1311, 0.7554], ["O", "4c", 0.1739, 0.8697, 0.7569], ["O", "4c", 0.1932, 0.0145, 0.4217]], "relaxed_in": "r²SCAN+U (U = 1 eV on uranium)", "before_relaxation": {"source": "a calculated one from the Alexandria database", "space_group": "Im-3m", "cell": {"a": 8.951}, "sites": [["Ba", "8c", 0.25, 0.25, 0.25], ["Sr", "2a", 0, 0, 0], ["U", "6b", 0, 0.5, 0.5], ["O", "12d", 0.25, 0, 0.5], ["O", "12e", 0.2688, 0, 0]]}}, "notes_on_the_results": {"notes": ["The crystal's relaxation began in space group Im-3m with 20 atoms in the primitive cell, and didn't keep that symmetry.", "Through its 12 O, Ba1 shares faces with 6 Ba, 2 Sr and 6 U, and corners with 8 Ba. Through its 8 O, Ba2 shares faces with 2 Ba, edges with 4 Ba, 2 Sr and 6 U, and corners with 8 Ba. Through its 12 O, Ba3 shares faces with 4 Ba, 2 Sr and 6 U, edges with 2 Ba, and corners with 12 Ba. Through its 6 O, Sr shares faces with 6 Ba, edges with 2 Ba, and corners with 6 U. Through its 6 O, each U shares faces with 6 Ba, edges with 2 Ba, and corners with 2 Sr and 4 U (U–O–U 154 to 160°).", "The magnetic order is undecided, since the lowest states are too close to rank with confidence.", "The gap depends on the order: in r²SCAN+U and on the same k-points, another state, with opposed spins and no net moment, has a gap that is 0.24 eV wider.", "Occupations of the f shells' natural orbitals, out of 1 for each spin, with U = 1 eV on uranium: U2, majority 1.00, 0.30, 0.21, 0.18, 0.10, 0.08, 0.07 and minority 0.23, 0.17, 0.14, 0.09, 0.08, 0.06, 0.00; U1, majority 0.98, 0.96, 0.22, 0.11, 0.10, 0.04 × 2 and minority 0.15, 0.09 × 2, 0.05 × 2, 0.03, 0.00. These 5f orbitals are found without spin–orbit coupling, which would mix them, so the real states are combinations of them.", "The electrons with a U may settle in several states, and this is the lowest that a search found in this cell. The orbitals with a U have less symmetry than the starting structure, and the atoms were free to follow.", "The band gap is indirect, from the zone-boundary point k = (0, 0, 0.5) to the zone-boundary point k = (0, 1, 0.5). Both edges of the gap belong to the majority spin. The least direct gap within one spin lies at the zone-boundary point k = (0, 1, 0.5). Here k is in the reciprocal axes of the conventional cell."]}, "run_times": {"relaxation_and_ground_state": ["The learned potential PET-OMat, first guess at the structure, which DFT may not use (20 atoms): 9 s on 4 vCPUs (AMD EPYC).", "r²SCAN+U single point, 5 runs (20 atoms): from 36 s to 4.7 min (both of those: 3×3×3 k-mesh, spin-polarised) on 4 vCPUs (Intel Xeon), summing to 11 min.", "r²SCAN+U single point, 38 runs: from 14 s (20 atoms, 5×5×5 k-mesh, spin-polarised, light settings) to 25 min (40 atoms, 54 k-points, spin-polarised) on 16 vCPUs, summing to 3.1 h.", "r²SCAN+U single point, 2 runs (spin-polarised): 10 min (80 atoms, 3×3×3 k-mesh, light settings) and 19 min (40 atoms, 60 k-points) on 32 vCPUs (Intel Xeon).", "r²SCAN+U search for the lowest filling of the orbitals, 3 runs (spin-polarised, light settings): from 85 s (40 atoms, 4 k-points) to 6.1 min (20 atoms, 2×2×2 k-mesh) on 4 vCPUs (Intel Xeon), summing to 11 min.", "r²SCAN+U relaxation, 12 runs (spin-polarised): from 1.9 min (20 atoms, 5×5×5 k-mesh, 5 steps) to 51 min (80 atoms, 16 k-points, 21 steps) on 16 vCPUs, summing to 3.7 h.", "r²SCAN+U relaxation, 4 runs (spin-polarised): from 5.8 min (20 atoms, 4×4×4 k-mesh, 2 steps) to 16 min (20 atoms, 120 k-points, 4 steps) on 32 vCPUs (Intel Xeon), summing to 46 min.", "r²SCAN+U relaxation, unconverged (40 atoms, 30 k-points, spin-polarised, 30 steps): 72 min on 16 vCPUs (Intel Xeon).", "r²SCAN+U relaxation, unconverged, 3 runs (spin-polarised, 30 steps): from 59 min (20 atoms, 60 k-points) to 2.7 h (40 atoms, 30 k-points) on 32 vCPUs, summing to 5.6 h.", "r²SCAN+U relaxation, with its SCF unconverged, 7 runs (spin-polarised): from 4.2 min (20 atoms, 60 k-points) to 20 min (40 atoms, 30 k-points, 6 steps) on 16 vCPUs, summing to 62 min.", "r²SCAN+U single point with band energies, 4 runs (20 atoms, spin-polarised): from 62 s (36 k-points, bands at 16 k-points) to 3.5 min (105 k-points, bands at 139 k-points) on 16 vCPUs (Intel Xeon), summing to 9.4 min.", "r²SCAN+U+SOC single point with band energies, 2 runs (20 atoms, 36 k-points): 8.9 min (bands at 16 k-points) and 41 min (with a search for the band edges over many further k-points) on 16 vCPUs (Intel Xeon).", "Together these used 381 vCPU-hours."]}}